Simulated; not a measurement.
{"formula": "SrAgCrF6", "space_group": "P2_1/c", "property": "band gap", "method": {"name": "HSE06, without phonons or spin–orbit coupling", "program": "dft", "known_error": "In our tests on 44 magnetic insulators of 3d metals, HSE06 missed the measured gap, mostly an edge of absorption, by 0.7 eV on average, and was usually too wide."}, "notes": ["The least direct gap is taken within one spin.", "Excitations within a partly filled d shell can absorb light far below this gap.", "Coordinates of k are in the reciprocal axes of the conventional cell.", "The remaining notes are on the crystal's structure and ground state.", "r²SCAN+U can choose the wrong magnetic order, or give one to a crystal that really has none."], "caution": "The crystal's structure or ground state is in some doubt; see the notes after the results.", "values": {"band_gap_eV": 5.07, "gap_type": "indirect", "valence_top_at": "zone-boundary point k = (0.5, 0, 0)", "conduction_bottom_at": "Γ", "least_direct_gap_eV": 5.15, "least_direct_gap_at": "Γ", "sizes_of_the_largest_moments_within_atomic_spheres_μB": {"Cr": 2.41}}, "structure": {"cell": {"a": 5.581, "b": 9.489, "c": 9.552, "beta": 93.13}, "sites": [["Ag", "4e", 0.2242, 0.0467, 0.3847], ["Sr", "4e", 0.2556, 0.6733, 0.51], ["Cr", "4e", 0.2738, 0.0807, 0.7407], ["F", "4e", 0.0369, 0.185, 0.6337], ["F", "4e", 0.03, 0.0134, 0.8585], ["F", "4e", 0.2211, 0.583, 0.1217], ["F", "4e", 0.3382, 0.2255, 0.8739], ["F", "4e", 0.4769, 0.6513, 0.8685], ["F", "4e", 0.4941, 0.0248, 0.1464]], "relaxed_in": "r²SCAN+U (U = 1 eV on Cr)", "starting_structure": "a guess, made by putting other elements into another crystal's structure, and relaxing or resizing it with learned potentials"}, "ground_state": {"method": "r²SCAN+U", "program": "dft", "energy_above_hull_meV_per_atom": 0, "band_gap_eV": 3.51, "magnetic_order": "ferromagnetic", "kind_of_order_is_decided_in_this_method": false}, "notes_on_the_results": {"notes": ["Both edges belong to the majority spin.", "The remaining notes are on the crystal's structure and ground state.", "The magnetic order is undecided, since the lowest states are too close to rank with confidence.", "The gap depends on the order: in r²SCAN+U and on the same k-points, another state, with opposed spins and no net moment, has a gap that is 0.13 eV wider."]}, "run_times": {"this_property": ["HSE06 single point with band energies (36 atoms, 12 k-points, bands at 6 k-points, spin-polarised): 2.1 min on 16 vCPUs (Intel Xeon)."]}}